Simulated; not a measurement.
{"formula": "CuPO4", "space_group": "C2/c", "property": "orbital make-up of the electronic states", "method": {"name": "r²SCAN, with Löwdin's projections of the states", "program": "our DFT code", "known_error": "In our tests on 61 crystals, our DFT code and VASP agreed within 0.05 eV on a centre and 1 point on a share nine times in ten, but another choice of orbitals often changes a share by 10 to 60% of itself, and typically moves a centre by 0.1 eV, or by 0.3 for an early metal's d and 0.7 for a metal's p."}, "notes": ["Our DFT code projects the states on free atoms' orbitals, made orthogonal by Löwdin's method, and our own script averages over energy, so counts and shares are approximate.", "A shell's centre is the mean energy of the middle 80% of its filled states, over all its element's atoms, and its marks are the means around their 10% and 90% points. Its count includes its share of the bonds, so a formally empty shell has one too.", "What a shell has below the lowest energy that is counted, as in the 2s bands of N, O and F, is left out, so its count can be short.", "Energies are from the valence-band top, and states are counted down to −12 eV. A shell may have gaps between its marks, so its centre is a mean and needn't be a level. Weight in a distant band can pull a mark far out, and the centre too.", "The shares of the highest filled and the lowest empty state are means over any states that are degenerate with them. Those within 0.3 eV can differ, since a flatter band nearby can outweigh that state.", "The rest of the states lies in shells that aren't named, such as most elements' outer s, or in no orbital, as between the atoms. Most metals' empty p shells aren't projected on, so their neighbours' counts and shares take in part of that weight.", "The remaining notes are on the crystal's structure and ground state.", "In our tests on oxides and fluorides of Cu or Ag that is beyond divalent, the gap in r²SCAN was typically 45 to 65% narrower than HSE06's, which may itself be too wide."], "values": {"filled_shells": {"Cu 3d": {"electrons_per_atom": 9.0, "centre_eV": -2.69, "lower_mark_eV": -5.5, "upper_mark_eV": -1.0}, "P 3p": {"electrons_per_atom": 1.0, "centre_eV": -5.25, "lower_mark_eV": -6.8, "upper_mark_eV": -2.1}, "O 2p": {"electrons_per_atom": 5.0, "centre_eV": -3.1, "lower_mark_eV": -6.8, "upper_mark_eV": -0.6}}, "shares_within_0.3_eV_of_the_valence_band_top_percent": {"O 2p": 84, "Cu 3d": 14, "the rest": 1}, "shares_within_0.3_eV_of_the_conduction_band_bottom_percent": {"O 2p": 50, "Cu 3d": 42, "P 3p": 1, "the rest": 6}, "shares_of_the_highest_filled_state_percent": {"O 2p": 89, "Cu 3d": 10, "the rest": 1}, "shares_of_the_lowest_empty_state_percent": {"O 2p": 47, "Cu 3d": 43, "P 3p": 2, "the rest": 7}}, "structure": {"cell": {"a": 7.458, "b": 5.687, "c": 7.092, "beta": 98.12}, "sites": [["Cu", "4c", 0.25, 0.25, 0], ["P", "4e", 0, 0.0793, 0.25], ["O", "8f", 0.0271, 0.2327, 0.0764], ["O", "8f", 0.1772, 0.0626, 0.7942]], "relaxed_in": "r²SCAN", "starting_structure": "a calculated one from the Alexandria database"}, "ground_state": {"method": "r²SCAN", "program": "our DFT code", "energy_above_hull_meV_per_atom": 73, "magnetic_order": "none"}, "run_times": {"this_property": ["Our DFT code, r²SCAN single point with density of states (12 atoms, 196 k-points, 1,152-point k-mesh for the density of states): 18 s on 16 vCPUs (Intel Xeon)."]}}